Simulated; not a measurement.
{"fragment": "Hf(MeCp)2N", "formula": "HfC12H14N", "abbreviations": {"MeCp": "methylcyclopentadienyl, C6H7"}, "face": "HfN(100)", "about": "Part of a network of reactions for the thermal atomic layer deposition of HfN on itself. The slab was cut from the crystal at rev-vdW-DF2's lattice (a = 4.529 Å), and is 6.9 Å thick, with its lowest 50% of atoms held and Hf and N outermost. In rev-vdW-DF2 it had the lowest surface energy of 6 endings with the film's own formula, of 6 low-index faces that aren't polar, each in its smallest cell. In rev-vdW-DF2's tests of this slab with Cl, CO and an adatom, a finer k-mesh than the energies' moved an energy of adsorption by up to 0.02 eV (1.1%), a wider cell (where the site was the same) by 0.01 eV (0.6%), and more held layers by 0.07 eV (3.0%), where the percentages are of those energies' mean size. Its low work function can bring the program's warning of density in the vacuum, but 7.5 Å more vacuum moved the energies of NH₃, NH₂ and Br by at most 0.001 eV (0.1% of their binding). Vibrations are taken on a rigid slab, so by the reduced mass the stretch of a bond to one of its N, other than H's, can be a quarter or more too low.", "method": "Plane-wave PAW DFT. rev-vdW-DF2 made the structures and vibrations, from starts that learned potentials proposed, and r²SCAN+rVV10, optB88-vdW and RPBE are single points on those structures. optB88-vdW is close kin to rev-vdW-DF2, so their agreement shows little, and RPBE has no dispersion, so it binds large fragments too weakly. A star marks what is adsorbed. Each fragment is alone in its cell on a clean face, where a film that grows is crowded and rough. Energies are electronic, with no zero-point energy unless they say so. The slab is Hf60N60, with its lowest 60 atoms held, in a cell of 1.54 nm² by 27.5 Å, with a dipole correction. Its k-mesh is 2×2 shifted for structures and 3×3 shifted for energies, which are extrapolated from a Gaussian smearing of 0.2 eV. Each energy had a search for lower electronic states. rev-vdW-DF2's also tested for a magnet, and the other methods have spin only where it found one. Free molecules and solids were relaxed in rev-vdW-DF2 too, in cells and meshes of their own, and each method has one cutoff for them and the slab. Atoms count as bonded within 1.22 times the sum of their covalent radii plus 0.1 Å, and hollows of different stacking aren't told apart. Wavenumbers are with the slab held still, so by the reduced mass the stretch of a bond to one of its atoms is too low, by up to about half where that atom is much the lighter.", "search": "The learned potential PET-MAD relaxed 112 starts, which were made by docking it at random sites. It then tried 96 changes to the lowest. Another learned potential relaxed 144 more starts. DFT relaxed 5 of the proposed structures. Its state came from none of those searches' starts, but from a second search or a saddle's descent.", "known_errors": ["Against 9 binding energies of H, O and small molecules on Ru, Rh and Ir, derived from measurements, the mean absolute error was 0.33 eV (29% of the mean size) in rev-vdW-DF2, 0.49 (43%) in r²SCAN+rVV10, 0.33 (29%) in optB88-vdW and 0.29 (25%) in RPBE. In rev-vdW-DF2, all of them were too strong. RPBE's error is mostly that of NH₃ and two alkanes, which it binds too weakly or not at all. In rev-vdW-DF2, 7 differences between them of over 0.2 eV (0.61 on average) were 25% off, and 100% had the right sign. So rev-vdW-DF2 missed our pass mark (0.2 eV and 25%, with differences under 50% off and 85% right in sign). Trends between faces are barely tested. No measured case had a halogen, a precursor or a large ligand, or was on Mo or a compound.", "In all 26 whole reactions that were checked against tabulated enthalpies (of metal halides, carbonyls and RuO₄), all four methods put the way from the gaseous precursor to the film too far uphill, by a mean 1.6 to 1.9 eV a molecule (47% to 57% of the mean size). Their spread doesn't show this error, and how it's shared among the steps is unknown.", "A random 75 early fragments were searched again, about three times as hard and from another seed. In rev-vdW-DF2 that found a state over 0.1 eV lower (3% of a mean formation energy) in 6 of them, by at most 0.8 eV. The larger ones among them had had about 50 to 65 starts on PET-MAD, where later ones have 112."], "first_starts_that_became_something_else_on_PET-MAD": {"Hf(cyclo[C(CH3)CHCH(N)CHCH])(MeCp)*": 10, "Hf(cyclo[C(CH3)CH(N)CHCHCH])(MeCp)*": 6, "Hf(cyclo[C(CH3)CHCCHCH])(MeCp)(NH)*": 4, "Hf([CH3][C]12[CH][CH][CH][CH]1[N]2)(MeCp)*": 1, "others": 1}, "formation_energy_eV": {"reaction": "Hf(solid) + 12 CH4(g) + NH3(g) → Hf(MeCp)2N* + 18.5 H2(g)", "rev-vdW-DF2": 8.78, "r²SCAN+rVV10": 9.64, "optB88-vdW": 8.29, "RPBE": 12.96, "range": "4.67 eV, 47% of their mean size (1.35 eV without RPBE)", "signs": "agree"}, "in_rev-vdW-DF2": {"bonded": "Hf to 4 Hf and 1 N; C to 1 Hf (×3); N to 1 Hf", "bonds_to_the_slab_Å": {"Hf1–N(s)": [2.23], "Hf1–Hf(s)": [3.01, 3.04, 3.44, 3.54], "C6–Hf(s)": [2.74], "C11–Hf(s)": [2.77], "C13–Hf(s)": [2.4], "N28–Hf(s)": [1.99]}, "own_bonds_Å": {"C2–C6": 1.51, "C6–C7": 1.42, "C7–C9": 1.42, "C9–C11": 1.42, "Hf1–C13": 2.48, "C6–C13": 1.5, "C11–C13": 1.49, "Hf1–H14": 2.09, "C13–H14": 1.17, "Hf1–C19": 2.5, "C15–C19": 1.5, "Hf1–C20": 2.52, "C19–C20": 1.43, "Hf1–C22": 2.6, "C20–C22": 1.43, "Hf1–C24": 2.6, "C22–C24": 1.41, "Hf1–C26": 2.52, "C19–C26": 1.43, "C24–C26": 1.44, "Hf1–N28": 1.9}, "bader_charge_e": -1.37, "bader_charges_e": {"Hf1": 1.86, "C2": 0.0, "C6": -0.17, "C7": -0.14, "C9": -0.13, "C11": -0.21, "C13": -0.45, "C15": 0.05, "C19": -0.1, "C20": -0.17, "C22": -0.13, "C24": -0.21, "C26": -0.24, "N28": -1.43}, "work_function_eV": {"clean": 2.87, "with_it": 2.95}, "d_band_centre_of_the_bonded_atoms_when_clean_eV": 1.44, "largest_move_of_a_slab_atom_Å": 0.36, "wavenumbers_cm-1": "34 58 72 78 87 92 101 127 134 159 162 172 188 208 225 251 263 267 296 323 336 350 564 591 598 599 607 612 621 668 709 732 756 766 779 800 820 830 844 860 904 916 939 961 974 987 1017 1019 1027 1029 1047 1061 1165 1182 1199 1214 1217 1324 1338 1349 1355 1366 1367 1383 1396 1408 1427 1437 1441 1462 2196 2870 2931 2934 2977 2989 3024 3027 3042 3046 3071 3090 3118 3132", "poses_and_their_eV_above_it_on_the_structures_mesh": [["Hf to 4 Hf and 1 N; C to 1 Hf (×3); N to 1 Hf", 0.0], ["Hf to 4 Hf and 1 N; C to 1 Hf (×2); H to 1 Hf (×2); N to 1 Hf", 0.43], ["Hf to 4 Hf and 1 N; C to 1 Hf (×2); H to 1 Hf (×2); N to 1 Hf", 0.56], ["Hf to 2 Hf; H to 1 Hf; N to 1 Hf", 0.61]], "structure_Å": "Hf1 0.00 0.00 2.25; C2 0.56 -3.81 2.92; H3 1.33 -3.17 2.46; H4 0.60 -3.59 4.01; H5 0.83 -4.87 2.80; C6 -0.81 -3.49 2.39; C7 -1.92 -4.37 2.53; H8 -1.84 -5.44 2.76; C9 -3.13 -3.63 2.53; H10 -4.13 -4.03 2.73; C11 -2.81 -2.26 2.34; H12 -3.50 -1.43 2.55; C13 -1.33 -2.09 2.35; H14 -0.94 -1.54 3.31; C15 2.19 1.81 4.28; H16 2.81 2.10 3.42; H17 2.34 2.55 5.08; H18 2.57 0.83 4.63; C19 0.75 1.73 3.90; C20 -0.27 0.97 4.56; H21 -0.11 0.31 5.41; C22 -1.52 1.25 3.94; H23 -2.48 0.83 4.22; C24 -1.30 2.16 2.88; H25 -2.08 2.67 2.30; C26 0.11 2.45 2.84; H27 0.58 3.26 2.28; N28 1.75 -0.73 2.17; Hf(s) -1.96 1.56 -0.12; Hf(s) 1.21 2.34 -0.11; Hf(s) -1.19 -1.66 -0.01; Hf(s) 2.05 -0.84 0.21; N(s) 0.01 0.35 0.05; Hf(s) -0.39 -4.68 -0.04; Hf(s) -4.20 -2.39 -0.05"}, "notes_on_the_results": {"doubts": ["It has a ring that lies on the slab, and holds its Hf by only one carbon, so it's well on the way to splitting."]}, "run_times": ["a search for a fragment's poses with the learned potential PET-MAD (148 atoms): 1,534 s on 16 vCPUs (Intel Xeon).", "relaxations with a learned potential, and not DFT (148 atoms): 55 s on one shared H100.", "rev-vdW-DF2 relaxation of a slab, 6 runs (120 to 148 atoms): 125 to 3,291 s each on 16 vCPUs (AMD EPYC, Intel Xeon).", "a run of the DFT code that needed more memory, 2 runs (120 to 148 atoms): 259 to 345 s each on 16 vCPUs (AMD EPYC).", "rev-vdW-DF2 single point on a slab, with a search for lower electronic states, 2 runs (120 to 148 atoms): 680 to 1,102 s each on 32 vCPUs (AMD EPYC, Intel Xeon).", "r²SCAN+rVV10 single point on a slab, with a search for lower electronic states, 2 runs (120 to 148 atoms): 822 to 994 s each on 16 vCPUs (Intel Xeon).", "optB88-vdW single point on a slab, with a search for lower electronic states, 2 runs (120 to 148 atoms): 323 to 347 s each on 16 vCPUs (Intel Xeon).", "RPBE single point on a slab, with a search for lower electronic states, 2 runs (120 to 148 atoms): 226 to 380 s each on 16 vCPUs (Intel Xeon).", "rev-vdW-DF2 single point on a slab, with a search for lower electronic states (120 atoms): 122 s on 16 vCPUs (AMD EPYC).", "rev-vdW-DF2 force constants of an adsorbate by finite differences in the DFT code, 5 runs (148 atoms): 1,312 to 4,911 s each on 16 vCPUs (AMD EPYC, Intel Xeon)."]}